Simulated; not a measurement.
{"formula": "Na2Sc2MoO6", "space_group": "C2/m", "property": "relaxed structure and formation energy", "method": {"name": "r²SCAN+U (U = 2.7 eV on Mo)", "program": "our DFT code", "known_error": "On oxides and halides with a U in our tests, it missed measured formation enthalpies by 0.03 eV per atom and volumes by 1% on average. Its competing phases and elements may have used any of our builds. Put on one zero, their energies agreed within 0.13 meV per atom in nine of ten, but about one magnetic run in fifty ended in another state."}, "notes": ["A learned potential took the relaxation's first steps, and DFT finished it. No distortion of lower symmetry was looked for, except any that an order of spins or orbitals brings, so the crystal may be unstable against one.", "The hull is built from a list of measured and predicted phases of these elements, in the same method. Most of those were relaxed by a learned potential and then loosely by DFT, which in a few left the potential's cell as it was.", "The energies of the metals with a U, and of O₂, F₂ and Cl₂, each have a shift that is fitted to measured formation enthalpies.", "A label such as O1 counts that element's sites, in the structure's order.", "The formation energy is relative to bcc Na, hcp Sc (ferromagnetic in r²SCAN, unlike the real metal; the moments lower that metal by about 40 meV per Sc atom), Mo's fitted energy and O₂'s fitted energy.", "Our list of phases has no other structure of this formula, so none was compared.", "In r²SCAN+U, our DFT code puts Mo₂O₃, of which our lists have no measured sample, 0.2 eV per Mo below a mixture of Mo and MoO₂, with the metal at its fitted energy. VASP, whose U acts on other orbitals, puts it 0.1 eV above. So the energy of a reaction in which trivalent Mo changes its valence is unsure by a few tenths of an eV per Mo, which can bear on the energy above the hull. The U also works against Mo–Mo bonds, and removes the pairs of MoO₂'s measured structure.", "The gap in r²SCAN+U may be too narrow, but a U on Mo or W can also open a gap in a crystal that is really a metal.", "r²SCAN+U can choose the wrong magnetic order, or give one to a crystal that really has none."], "caution": "Some of these results are doubtful; see the notes after them.", "structure": {"cell": {"a": 5.478, "b": 9.308, "c": 5.768, "beta": 108.84}, "sites": [["Na", "4g", 0, 0.1659, 0], ["Sc", "4h", 0, 0.3374, 0.5], ["Mo", "2c", 0, 0, 0.5], ["O", "4i", 0.2613, 0, 0.3009], ["O", "8j", 0.2227, 0.1639, 0.693]], "relaxed_in": "r²SCAN+U (U = 2.7 eV on Mo)", "before_relaxation": {"source": "a calculated one from the Alexandria database", "space_group": "C2/m", "cell": {"a": 5.534, "b": 9.412, "c": 5.882, "beta": 108.83}, "sites": [["Na", "4g", 0, 0.1664, 0], ["Sc", "4h", 0, 0.3374, 0.5], ["Mo", "2c", 0, 0, 0.5], ["O", "4i", 0.2625, 0, 0.3022], ["O", "8j", 0.2237, 0.1649, 0.6922]]}}, "values": {"formation_energy_eV_per_atom": -2.838, "energy_above_hull_meV_per_atom": 69, "band_gap_eV": 1.44, "gap_is_direct": true, "least_direct_gap_eV": 1.44, "density_g_per_cm3": 3.91, "volume_Å3_per_atom": 12.65, "magnetic_order": "ferromagnetic", "kind_of_order_is_decided_in_this_method": false, "net_moment_μB_per_formula_unit": 2.0, "dimensions_of_bonding": 3, "is_polar": false, "nearest_neighbours_Å": {"Mo–O": 2.04, "Sc–O": 2.09, "Na–O": 2.42}, "neighbours": {"Na": "6 O (2 at 2.42, 2 at 2.45 and 2 at 2.49 Å) [NaO₆ octahedron, angles 78 to 101°]", "Sc": "6 O (2 at 2.09, 2 at 2.11 and 2 at 2.15 Å) [ScO₆ octahedron, angles 80 to 98°]", "Mo": "6 O (4 at 2.04 and 2 at 2.10 Å) [MoO₆ octahedron, angles 83 to 97°]", "O1": "2 Sc at 2.09 Å, 1 Mo at 2.10 Å and 2 Na at 2.42 Å", "O2": "1 Mo at 2.04 Å, 2 Sc at 2.11 and 2.15 Å and 2 Na at 2.45 and 2.49 Å"}, "shortest_distances_of_other_pairs_Å": {"Sc–Sc": 3.03, "Na–Na": 3.09, "Sc–Mo": 3.13, "Na–Mo": 3.27, "Na–Sc": 3.27}, "lowest_mixture_of_other_formulas": [{"formula": "Sc2O3", "space_group": "Ia-3", "share_of_atoms": 0.303, "formation_energy_eV_per_atom": -3.946, "structure_is_from": "the Materials Project"}, {"formula": "NaMoO2", "space_group": "R-3m", "share_of_atoms": 0.242, "formation_energy_eV_per_atom": -1.982, "structure_is_from": "the Materials Project"}, {"formula": "NaScO2", "space_group": "R-3m", "share_of_atoms": 0.242, "formation_energy_eV_per_atom": -3.188, "structure_is_from": "the Materials Project"}, {"formula": "Na2MoO4", "space_group": "Fd-3m", "share_of_atoms": 0.212, "formation_energy_eV_per_atom": -2.158, "structure_is_from": "the Materials Project"}], "energy_above_that_mixture_meV_per_atom": 69}, "notes_on_the_results": {"notes": ["Another state ties with parallel spins, which are shown by convention.", "Through its 6 O, Na shares edges with 3 Na, 4 Sc and 2 Mo, and corners with 4 Sc and 2 Mo. Through its 6 O, Sc shares edges with 4 Na, 3 Sc and 3 Mo, and corners with 4 Na. Through its 6 O, Mo shares edges with 4 Na and 6 Sc, and corners with 4 Na.", "The magnetic order is undecided, since the lowest states are too close to rank with confidence.", "The gap depends on the order: in r²SCAN+U and on the same k-points, another state, with opposed spins and no net moment, has a gap that is 0.16 eV wider.", "Occupations of the d shells' natural orbitals, out of 1 for each spin, with U = 2.7 eV on Mo: Mo, majority 0.98 × 2, 0.38, 0.34, 0.27 and minority 0.33, 0.32, 0.21, 0.17, 0.16.", "The electrons with a U may settle in several states, and this is the lowest that a search found in this cell.", "The band gap is direct, at the zone-boundary point k = (0, 1, 0). Both edges of the gap belong to the majority spin. Here k is in the reciprocal axes of the conventional cell."]}, "run_times": {"relaxation_and_ground_state": ["The learned potential PET-MAD, first guess at the structure, which DFT may not use (11 atoms): 14 s on 4 vCPUs (AMD EPYC).", "Our DFT code, r²SCAN+U single point, 12 runs: from 7 s (11 atoms, 45 k-points, light settings) to 28 s (11 atoms, 84 k-points, spin-polarised) on 4 vCPUs (Intel Xeon), summing to 3.0 min.", "Our DFT code, r²SCAN+U single point, 6 runs (spin-polarised): from 7 s (22 atoms, 24 k-points, light settings) to 17 s (11 atoms, 294 k-points) on 16 vCPUs, summing to 71 s.", "Our DFT code, r²SCAN+U search for the lowest filling of the orbitals, 2 runs (11 atoms, 3×3×3 k-mesh, spin-polarised, light settings): 11 to 74 s each on 4 vCPUs (Intel Xeon).", "Our DFT code, r²SCAN+U relaxation (11 atoms, 84 k-points, spin-polarised, 7 steps): 10 s on 16 vCPUs (Intel Xeon).", "Our DFT code, r²SCAN+U single point with band energies, 2 runs (11 atoms, 294 k-points, spin-polarised): 9 s (bands at 5 k-points) and 14 s (bands at 151 k-points) on 16 vCPUs (Intel Xeon).", "Together these used 46 vCPU-minutes."]}}